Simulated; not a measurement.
{"formula": "MgPd2", "space_group": "I4/mmm", "property": "Bader charges", "method": {"name": "r²SCAN, with Bader's analysis of the density", "program": "our DFT code", "known_error": "In our tests on over 100 crystals, our DFT code's and VASP's mean charges of an element differed by 0.01 e in the median, and by about 0.3 e at most, in perchlorates, where our DFT code's match a calculation with all the electrons."}, "notes": ["A Bader charge is not an oxidation state: in a salt it's usually smaller, and in an alloy it also counts how the atoms share the space.", "Our own script averages the atoms' charges, and gives any maximum of the density on a bond between two like atoms of a non-metal or metalloid to those atoms.", "Electrons between the atoms, as in an electride, count as an atom's unless the density has a maximum there."], "caution": "The crystal's structure or ground state is in some doubt; see the notes after the results.", "values": {"mean_charges_e": {"Mg": 1.59, "Pd": -0.79}, "mean_basin_volumes_Å3": {"Mg": 5.3, "Pd": 20.3}}, "structure": {"cell": {"a": 2.991, "c": 10.255}, "sites": [["Mg", "2a", 0, 0, 0], ["Pd", "4e", 0, 0, 0.3398]], "relaxed_in": "r²SCAN", "starting_structure": "a calculated one from the Alexandria database"}, "ground_state": {"method": "r²SCAN", "program": "our DFT code", "energy_above_hull_meV_per_atom": 60, "magnetic_order": "none"}, "notes_on_the_results": {"notes": ["The remaining notes are on the crystal's structure and ground state.", "The crystal lies 60 meV per atom above another structure of this formula, one from the Materials Project in space group Pnma."]}, "run_times": {"this_property": ["Our DFT code, r²SCAN single point with Bader charges (3 atoms, 4,608 k-points): 12 s on 4 vCPUs (Intel Xeon)."]}}